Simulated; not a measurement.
{"formula": "RbVSbI6", "space_group": "P312", "property": "band gap", "method": {"name": "HSE06, without phonons or spin–orbit coupling, but for the values that name the coupling", "program": "dft", "known_error": "In our tests on 44 magnetic insulators of 3d metals, HSE06 missed the measured gap, mostly an edge of absorption, by 0.7 eV on average, and was usually too wide."}, "notes": ["Whether the gap is direct is judged in the zone of the magnetic cell, which is twice as large as the crystal's primitive cell and folds its bands.", "Excitations within a partly filled d shell can absorb light far below this gap.", "That is with the moments along c, and is only an estimate, since a magnet's band edges may be other states in the two methods.", "The remaining notes are on the crystal's structure and ground state.", "r²SCAN+U+rVV10 can choose the wrong magnetic order, or give one to a crystal that really has none."], "caution": "The crystal's structure or ground state is in some doubt; see the notes after the results.", "structure": {"cell": {"a": 7.594, "c": 7.807}, "sites": [["Rb", "1a", 0, 0, 0], ["V", "1d", "1/3", "2/3", 0.5], ["Sb", "1f", "2/3", "1/3", 0.5], ["I", "6l", 0.0161, 0.3766, 0.7175]], "relaxed_in": "r²SCAN+U+rVV10 (U = 1 eV on V)", "starting_structure": "a calculated one from the Alexandria database"}, "values": {"band_gap_eV": 2.74, "gap_type": "indirect", "least_direct_gap_eV": 2.84, "band_gap_with_spin_orbit_eV": 2.5, "sizes_of_the_largest_moments_within_atomic_spheres_μB": {"V": 2.69}}, "ground_state": {"method": "r²SCAN+U+rVV10", "program": "dft", "energy_above_hull_meV_per_atom": 54, "band_gap_eV": 2.21, "band_gap_with_spin_orbit_eV": 1.96, "magnetic_order": "antiferromagnetic"}, "notes_on_the_results": {"notes": ["The gap with spin–orbit coupling is HSE06's, less the 0.24 eV that the coupling takes from the gap in r²SCAN+U+rVV10 on this structure.", "The remaining notes are on the crystal's structure and ground state.", "The spins lie 7.6 Å or more apart and hardly couple, so they would be paramagnetic at all but the lowest temperatures.", "The ground state's band edges weren't searched for again with spin–orbit coupling, so its gap with that may be too wide."]}, "run_times": {"this_property": ["HSE06 single point with band energies (18 atoms, 8 k-points, bands at 6 k-points, spin-polarised): 3.3 min on 32 vCPUs (Intel Xeon)."]}}